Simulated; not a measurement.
{"material": "A free film of cubic P-43m (the rhombohedral R3m phase before any strain) HfO2 with (111) faces, 5 layers of cations thick, at its crystal's own lattice, with 2 × (O replaced by 2 F) on each face of the cell", "series": ["A free film of cubic P-43m (the rhombohedral R3m phase before any strain) HfO2 with (111) faces, 5 layers of cations thick, at its crystal's own lattice, with both faces ended alike. What changes is the ending.", "A free film of HfO2 with faces that come from the fluorite cube's {111}, 5 layers of cations thick, at its crystal's own lattice, with 2 × (O replaced by 2 F) on each face of the cell. What changes is the phase and its face.", "A free film of a compound in the phase cubic P-43m (the rhombohedral R3m phase before any strain) with (111) faces, 5 layers of cations thick, at its crystal's own lattice, with 2 × (O replaced by 2 F) on each face of the cell. What changes is the compound."], "method": "Plane-wave PAW DFT in VASP 6.6.1, with static nuclei and a 600 eV cutoff, on a neutral periodic film of Hf20O36F8 with 14 Å of vacuum and a dipole correction. It was cut from the crystal's r²SCAN+rVV10 structure (indexed on a cell of 5.063, 5.063 and 5.063 Å at 90.0°, 90.0° and 90.0°), with a face of 7.160 × 7.160 Å at 60.0°. Energies are on a 1×2 k-mesh that is shifted off Γ. Levels are on a 2×2 one with Γ, which can miss a band's edge, and so are HSE06's energies, as differences from r²SCAN+rVV10's. One-shot HSE06 is HSE06's energy and levels on r²SCAN+rVV10's orbitals, without self-consistency. There is no vibrational energy, substrate or electrode. The learned potential PET-MAD, with an electrostatic term of ours, relaxed 1038 arrangements of a face on 1 cut of the crystal, with the inside held, and then 81 whole films. With its steps, r²SCAN+rVV10 relaxed 3 structures, and this is the lowest. The others ended +0.00 and +0.35 eV from it. One that only DFT keeps may have little or no barrier against leaving its phase. No larger cell was searched, and no other phase unless the film fell into it. Every atom was free, with no symmetry. The other functionals' values are single points on that structure and on its crystal's. By our own marks, a film keeps its phase if at most a twentieth of its middle layers' bonds break, as few are new, and as vectors they lie within 0.11 Å of the crystal's on average. A bond that moves by over 1.2 Å counts as broken.", "known_errors": ["We have no measured energy for this sort of ending.", "The crystals' ionisation energies in HSE06, one-shot or self-consistent, against 9 from photoemission on oxides and GaN: 7% off on average (our mark is 10%), and 3 are too large in size; the changes between them are 71% off (mark 50%), and 24 of 27 go the right way. This missed our marks.", "A search with twice the effort, from another seed, found a lower form, by over 0.02 J/m², in 3 of 34 films with an ending or moved ions that keep their phase. The largest gain was 0.09 J/m², or 8% of their mean surface energy.", "The records give the forms so found, but a film with no such start may have missed as much.", "In PBEsol, Quantum ESPRESSO's energies for each area differ from VASP's by 1.1% on average, in 82 of our bare films.", "On average over the 348 of our bare HfO2 films that had both, one-shot HSE06 differs from self-consistent HSE06 by 0.3% in the energy for each area, +0.05 eV (+0.6%) in the ionisation energy and +0.13 eV (+2.5%) in the gap.", "Another code, our DFT code, with its own PAW files, puts the polar, antipolar and tetragonal crystals' r²SCAN+rVV10 energies over the monoclinic's within 2.1 meV per cation of VASP's, and within 3.5%."], "doubts": ["Some of these results are doubtful; see the notes after them."], "thickness_at_the_crystal's_density_nm": 1.46, "r²SCAN+rVV10_phase": "Of the 64 bonds that its middle has as cut, it has broken 8, and it has made 0 new. As vectors they lie 0.50 Å from the crystal's. The coordination there is 6.1. So it has left its phase, as it was cut. Of the compound's crystals that we calculated, each turned and strained to fit, the nearest to its middle is monoclinic (P2₁/c), with the atoms a root-mean-square 0.24 Å off, and the next is non-polar orthorhombic (Pbcn), at 0.30 Å. That is no close fit.", "energies": {"about": "The film's energy over that of its crystal and the gases, for the area of its two faces, so it's their mean. The cell takes up 8 HF and gives off 4 H2O, as free molecules at 0 K.", "excess_energy_J_per_m2": {"r²SCAN+rVV10": -0.265, "r²SCAN": -0.552, "PBEsol": -0.375, "LDA": -0.204, "one-shot HSE06": -0.588}, "the_compound's_usual_phase": "monoclinic (P2₁/c)", "the_film's_energy_over_that_phase's_crystal_and_the_gases_meV_per_cation": {"r²SCAN+rVV10": 78.7, "r²SCAN": 23.3, "PBEsol": 51.7, "LDA": 71.1, "one-shot HSE06": 21.9}, "its_own_crystal's_part_of_that_meV_per_cation": {"r²SCAN+rVV10": 152.1, "r²SCAN": 176.4, "PBEsol": 155.8, "LDA": 127.7, "one-shot HSE06": 184.8}, "coverage": "4.50 × (O replaced by 2 F) per nm²", "energy_of_the_change_from_the_bare_film_eV": {"for": "each (O replaced by 2 F)", "r²SCAN+rVV10": -2.423, "r²SCAN": -2.478, "PBEsol": -2.15, "LDA": -2.254, "one-shot HSE06": -2.372, "methods_agree_on_the_sign": "yes"}}, "r²SCAN+rVV10_stress": {"about": "The film's stress beyond its crystal's, as the mean of its two faces. It's positive where a face would shrink, and x is along the cell's first axis.", "excess_stress_N_per_m": {"xx": -3.35, "yy": 3.8, "xy": 3.14}}, "levels_eV": {"the_top's_vacuum_over_the_bottom's": {"r²SCAN+rVV10": 0.0, "r²SCAN": 0.0, "PBEsol": 0.0, "LDA": 0.0}, "about_the_edges": "Against the vacuum beside each face. The film's own edges are its last filled and first empty levels, wherever in the film they lie.", "the_film's_own_edges": {"r²SCAN+rVV10": {"top": {"ionisation_energy": 9.41, "electron_affinity": 3.96}, "bottom": {"ionisation_energy": 9.4, "electron_affinity": 3.96}, "gap": 5.44}, "one-shot HSE06": {"top": {"ionisation_energy": 10.16, "electron_affinity": 3.45}, "bottom": {"ionisation_energy": 10.15, "electron_affinity": 3.44}, "gap": 6.71}}}, "r²SCAN+rVV10_structure": {"about": "Coordinations are Hoppe's effective ones, with their weighted bond lengths. An anion's charge is Bader's, with its hydrogens'. A face's anions are those down to 1.2 Å under its outer layer of cations.", "space_group_within_0.05_A": "P-1", "its_cut_leaves_two_like_faces": false, "the_crystal": {"coordination": 7.3, "bond_A": 2.161, "bader_charge_e": 2.68, "anions": ["8 O on 4 cations at 2.20 Å, -1.34 e"]}, "layers_of_cations_from_the_top": {"coordination": [5.6, 6.0, 6.1, 6.0, 5.6], "bond_A": [2.062, 2.102, 2.104, 2.102, 2.062], "bader_charge_e": [2.68, 2.66, 2.66, 2.66, 2.68]}, "spacings_between_them_A": [3.114, 3.113, 3.113, 3.114], "their_changes_from_the_crystal's_percent": [6.5, 6.5, 6.5, 6.5], "each_face's_anions_and_any_foreign_ones_inside": {"top": ["2 F on 1 cation at 1.89 Å, -0.67 e", "2 F on 2 cations at 2.13 Å, -0.75 e", "4 O on 3 cations at 2.09 Å, -1.30 e", "2 O on 4 cations at 2.23 Å, -1.35 e"], "bottom": ["2 F on 1 cation at 1.89 Å, -0.67 e", "2 F on 2 cations at 2.13 Å, -0.75 e", "4 O on 3 cations at 2.09 Å, -1.30 e", "2 O on 4 cations at 2.23 Å, -1.35 e"]}, "cell_A": [[7.16, 0.0, 0.0], [3.58, 6.201, 0.0], [0.0, 0.0, 31.0]], "fractional_positions": {"F": "0.9280 0.5150 0.7745; 0.4676 0.9442 0.7586; 0.0204 0.1519 0.7356; 0.6032 0.5561 0.7284; 0.7210 0.2826 0.2716; 0.3039 0.6865 0.2644; 0.8567 0.8944 0.2414; 0.3960 0.3234 0.2255", "O": "0.0831 0.6961 0.7205; 0.6153 0.1773 0.7080; 0.2261 0.3197 0.6924; 0.7497 0.7810 0.6771; 0.2878 0.8482 0.6763; 0.8585 0.3112 0.6643; 0.3820 0.4980 0.6350; 0.9548 0.9405 0.6277; 0.4448 0.0413 0.6246; 0.9866 0.5143 0.6055; 0.5986 0.6515 0.5942; 0.6430 0.2007 0.5756; 0.1301 0.1222 0.5754; 0.2191 0.6552 0.5628; 0.7368 0.8443 0.5373; 0.3188 0.2901 0.5251; 0.8174 0.3791 0.5250; 0.3554 0.8522 0.5063; 0.9689 0.9861 0.4938; 0.5070 0.4593 0.4751; 0.0055 0.5484 0.4749; 0.5874 0.9941 0.4628; 0.1052 0.1831 0.4373; 0.1943 0.7162 0.4246; 0.6812 0.6378 0.4244; 0.7256 0.1869 0.4058; 0.3377 0.3241 0.3945; 0.8796 0.7971 0.3754; 0.3695 0.8979 0.3723; 0.9422 0.3404 0.3650; 0.4658 0.5272 0.3357; 0.0365 0.9902 0.3238; 0.5746 0.0575 0.3229; 0.0983 0.5186 0.3076; 0.7091 0.6611 0.2920; 0.2413 0.1422 0.2795", "Hf": "0.9218 0.4980 0.7137; 0.4486 0.0047 0.6988; 0.3823 0.5021 0.6980; 0.9290 0.9975 0.6931; 0.2854 0.8267 0.6083; 0.7550 0.8359 0.6019; 0.8247 0.3323 0.6005; 0.2982 0.3355 0.5910; 0.6567 0.1624 0.5085; 0.1237 0.1732 0.5018; 0.2007 0.6651 0.4982; 0.6676 0.6759 0.4915; 0.0261 0.5028 0.4090; 0.4996 0.5062 0.3995; 0.5693 0.0025 0.3982; 0.0388 0.0116 0.3917; 0.3953 0.8407 0.3069; 0.9421 0.3362 0.3021; 0.8757 0.8336 0.3013; 0.4025 0.3403 0.2863"}}, "notes_on_the_results": {"doubts": ["This film has left the phase that it was cut from, so its values are those of what it became, and its energy for each area isn't that phase's surface energy. ", "The bare film keeps this phase only while its symmetry is held, and the ending's energy counts from that held film."]}, "run_times": ["a crystal's r²SCAN+rVV10 relaxation in VASP, with steps from PET-MAD, 6 runs (12 atoms): 264 to 519 s each on 8 vCPUs (AMD EPYC).", "a search of the faces with the learned potential PET-MAD, 5 runs (60 to 64 atoms): 519 to 903 s each on 16 vCPUs (AMD EPYC, Intel Xeon).", "a film's r²SCAN+rVV10 relaxation in VASP, with steps from PET-MAD, 13 runs (60 to 64 atoms): 571 to 2,276 s each on 16 vCPUs (AMD EPYC, Intel Xeon).", "relaxations with the learned potential PET-MAD, 2 runs (60 to 64 atoms): 104 to 122 s each on 8 vCPUs (AMD EPYC).", "a film's single points in VASP, in r²SCAN+rVV10, r²SCAN, PBEsol and the LDA, with Bader's charges by critic2, 2 runs (60 to 64 atoms): 945 to 1,771 s each on 16 vCPUs (AMD EPYC, Intel Xeon).", "a film's one-shot HSE06 single point in VASP, after one in r²SCAN+rVV10, 2 runs (60 to 64 atoms): 1,461 to 1,663 s each on 16 vCPUs (AMD EPYC, Intel Xeon).", "a crystal's single points in VASP, in r²SCAN+rVV10, r²SCAN, PBEsol and the LDA, with Bader's charges by critic2, 2 runs (12 atoms): 249 to 277 s each on 8 vCPUs (AMD EPYC).", "a crystal's one-shot HSE06 single point in VASP, after one in r²SCAN+rVV10, 3 runs (12 atoms): 135 to 213 s each on 8 vCPUs (AMD EPYC).", "a crystal's r²SCAN+rVV10 relaxation in VASP, with steps from PET-MAD, 3 runs (12 to 24 atoms): 415 to 482 s each on 16 vCPUs (AMD EPYC).", "a crystal's single points in VASP, in r²SCAN+rVV10, r²SCAN, PBEsol and the LDA, with Bader's charges by critic2 (12 atoms): 176 s on 16 vCPUs (AMD EPYC).", "a molecule's r²SCAN+rVV10 relaxation in VASP, and its single points in the other functionals, 2 runs (2 to 3 atoms): 457 to 496 s each on 16 vCPUs (AMD EPYC)."]}